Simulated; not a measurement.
{"formula": "GdScGe2O7", "space_group": "C2", "property": "magnetic ground state among collinear orders", "method": {"name": "r²SCAN", "program": "dft", "known_error": "On compounds whose moments are Gd's in our tests, it told rightly whether a magnet has a net moment or is an antiferromagnet in 74 of 88, and gave a net moment to 14 of the 68 antiferromagnets. Its competing phases and elements may have used any of our builds. Put on one zero, their energies agreed within 0.13 meV per atom in nine of ten, but about one magnetic run in fifty ended in another state."}, "notes": ["The moments are spins alone, and a site's is that within a sphere whose radius is about 0.4 of its atom's shortest bond.", "The gap in r²SCAN is typically 20 to 30% too narrow, by our tests."], "caution": "Some of these results are doubtful; see the notes after them.", "structure": {"cell": {"a": 6.894, "b": 8.835, "c": 4.876, "beta": 101.05}, "sites": [["Gd", "2a", 0, 0, 0], ["Sc", "2a", 0, 0.6048, 0], ["Ge", "4c", 0.2267, 0.2877, 0.4167], ["O", "2b", 0, 0.2246, 0.5], ["O", "4c", 0.1056, 0.7955, 0.2681], ["O", "4c", 0.2095, 0.454, 0.2203], ["O", "4c", 0.2336, 0.6333, 0.7908]], "relaxed_in": "r²SCAN", "starting_structure": "a calculated one from the Alexandria database"}, "values": {"magnetic_order": "ferromagnetic", "kind_of_order_is_decided_in_this_method": false, "net_moment_μB_per_formula_unit": 7.0, "magnetisation_T": 0.56, "site_moments_μB": {"Gd": 6.85}}, "ground_state": {"method": "r²SCAN", "program": "dft", "energy_above_hull_meV_per_atom": 3}, "notes_on_the_results": {"notes": ["The lowest orders that were compared lie within 1 meV per magnetic atom of each other, so in this method the crystal would order only below about 10 K, if at all, unless other pairs of spins couple more strongly.", "The magnetic order is undecided, since the lowest states are too close to rank with confidence. One of them has opposed spins and no net moment, and the values are for another.", "This is the lowest state found from six collinear starts. With the full k-points, and relaxed only where that promised a gain, the best other state, in which the share of Gd–Gd pairs that are opposed is all at 4.88 Å and none at 5.60 Å, lies within 0.1 meV per Gd of it. The gap depends on the order: in r²SCAN and on the same k-points, another state, with opposed spins and no net moment, has a gap that is 0.06 eV wider."]}}